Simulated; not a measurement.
{"formula": "C16H10ClNO2", "space_group": "P-1", "property": "orbital make-up of the electronic states", "method": {"name": "r²SCAN+rVV10, with Löwdin's projections of the states", "program": "our DFT code", "known_error": "In our tests on 61 crystals, our DFT code and VASP agreed within 0.05 eV on a centre and 1 point on a share nine times in ten, but another choice of orbitals often changes a share by 10 to 60% of itself, and typically moves a centre by 0.1 eV, or by 0.3 for an early metal's d and 0.7 for a metal's p."}, "notes": ["Our DFT code projects the states on free atoms' orbitals, made orthogonal by Löwdin's method, and our own script averages over energy, so counts and shares are approximate.", "A shell's centre is the mean energy of the middle 80% of its filled states, over all its element's atoms, and its marks are the means around their 10% and 90% points. Its count includes its share of the bonds, so a formally empty shell has one too.", "Energies are from the valence-band top, and states are counted down to −12 eV. A shell may have gaps between its marks, so its centre is a mean and needn't be a level. Weight in a distant band can pull a mark far out, and the centre too.", "The shares of the highest filled and the lowest empty state are means over any states that are degenerate with them. Those within 0.3 eV can differ, since a flatter band nearby can outweigh that state.", "The rest of the states lies in shells that aren't named, such as most elements' outer s, or in no orbital, as between the atoms.", "The remaining notes are on the crystal's structure and ground state.", "In a crystal of molecules, the gap in r²SCAN+rVV10 was typically 35 to 45% narrower than by G₀W₀ in our tests."], "caution": "Some of these results are doubtful; see the notes after them.", "structure": {"cell": {"a": 5.496, "b": 10.447, "c": 11.221, "alpha": 95.68, "beta": 100.53, "gamma": 101.04}, "sites": [["C", "2i", -0.0032, 0.2259, 0.2911], ["C", "2i", 0.0161, 0.2225, 0.0439], ["C", "2i", 0.0368, 0.1805, 0.6951], ["C", "2i", 0.0374, 0.7772, 0.1873], ["C", "2i", 0.0683, 0.1957, 0.9223], ["C", "2i", 0.137, 0.7062, 0.9048], ["C", "2i", 0.1505, 0.7057, 0.7818], ["C", "2i", 0.1664, 0.1571, 0.1223], ["C", "2i", 0.162, 0.158, 0.2449], ["C", "2i", 0.2614, 0.2619, 0.6638], ["C", "2i", 0.266, 0.1139, 0.9369], ["C", "2i", 0.3283, 0.5823, 0.4024], ["C", "2i", 0.3659, 0.2123, 0.5692], ["C", "2i", 0.3643, 0.3891, 0.7254], ["C", "2i", 0.4311, 0.533, 0.3077], ["C", "2i", 0.4297, 0.7095, 0.4635], ["H", "2i", -0.0149, 0.2256, 0.3864], ["H", "2i", 0.1941, 0.7269, 0.1964], ["H", "2i", 0.1689, 0.5211, 0.4284], ["H", "2i", 0.2754, 0.6518, 0.7443], ["H", "2i", 0.2738, 0.1033, 0.3013], ["H", "2i", 0.286, 0.1126, 0.5235], ["H", "2i", 0.283, 0.4269, 0.7989], ["H", "2i", 0.351, 0.4342, 0.2599], ["H", "2i", 0.3478, 0.7485, 0.5362], ["H", "2i", 0.431, 0.0364, 0.0926], ["O", "2i", 0.0992, 0.9132, 0.3748], ["O", "2i", 0.3667, 0.0707, 0.857], ["N", "2i", 0.3092, 0.0932, 0.0562], ["Cl", "2i", 0.3135, 0.6155, 0.993]], "relaxed_in": "r²SCAN+rVV10", "starting_structure": "a measured one from the Crystallography Open Database"}, "values": {"filled_shells": {"C 2p": {"electrons_per_atom": 2.7, "centre_eV": -4.86, "lower_mark_eV": -9.3, "upper_mark_eV": -0.9}, "H 1s": {"electrons_per_atom": 0.7, "centre_eV": -5.93, "lower_mark_eV": -9.8, "upper_mark_eV": -3.2}, "O 2p": {"electrons_per_atom": 4.6, "centre_eV": -3.44, "lower_mark_eV": -6.7, "upper_mark_eV": -0.5}, "N 2p": {"electrons_per_atom": 3.6, "centre_eV": -5.78, "lower_mark_eV": -10.4, "upper_mark_eV": -0.7}, "Cl 3p": {"electrons_per_atom": 5.0, "centre_eV": -3.43, "lower_mark_eV": -6.7, "upper_mark_eV": -1.7}}, "shares_within_0.3_eV_of_the_valence_band_top_percent": {"C 2p": 63, "N 2p": 18, "O 2p": 17, "Cl 3p": 1, "the rest": 1}, "shares_within_0.3_eV_of_the_conduction_band_bottom_percent": {"C 2p": 80, "O 2p": 13, "N 2p": 1, "Cl 3p": 1, "H 1s": 1, "the rest": 4}, "shares_of_the_highest_filled_state_percent": {"C 2p": 71, "N 2p": 17, "O 2p": 11, "the rest": 1}, "shares_of_the_lowest_empty_state_percent": {"C 2p": 79, "O 2p": 15, "N 2p": 1, "H 1s": 1, "the rest": 4}}, "ground_state": {"method": "r²SCAN+rVV10", "program": "our DFT code", "energy_above_hull_meV_per_atom": 273, "magnetic_order": "none"}, "notes_on_the_results": {"notes": ["What a shell has below the lowest energy that is counted, as in the 2s bands of N, O and F, is left out, so its count can be short. That limit may run through a band here, so the marks and centres of N 2p may depend on it."]}, "run_times": {"this_property": ["Our DFT code, r²SCAN+rVV10 single point with density of states (60 atoms, 45 k-points, 330-point k-mesh for the density of states): 4.4 min on 16 vCPUs (Intel Xeon)."]}}